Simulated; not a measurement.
{"guest": "Mg", "face": "IrSi(011)", "about": "Mg in place of Si, from the face inwards. That bears on whether it gathers at the face of a growing film of IrSi, or is buried in it. The face was cut from the crystal with a = 5.56, b = 3.29, c = 6.27 Å, with Si outermost.", "method": "Plane-wave PAW DFT in VASP 6.6.1, with its usual datasets at 450 eV. rev-vdW-DF2 made the structures, from the proposals of the learned potential PET-MAD. RPBE, BEEF-vdW and r²SCAN+rVV10 are single points on those, with all lengths scaled to each one's own lattice. The face is an ideal one, in a small cell with no other defect, and energies are electronic unless they say otherwise. The slab is Ir32Si32, 10.3 Å thick with its lowest 20 atoms held, in a cell of 0.79 nm² by 24.1 Å. Its k-mesh is 3×3 for structures and 4×4 shifted for energies, which are extrapolated from a Gaussian smearing of 0.2 eV, and have a dipole correction. The slab's runs have no spin, and each state was tested for a magnet from one start in rev-vdW-DF2. Against rev-vdW-DF2's, lengths are +0.6% in RPBE, +0.3% in BEEF-vdW, -0.5% in r²SCAN+rVV10. The guest is counted from solid Mg, and the atom that it replaces from solid Si, which needn't be in equilibrium with this compound.", "search": "One Si atom was replaced in each of 4 of its planes. At each site, PET-MAD relaxed 32 starts up to 1.5 Å off the site, and DFT the lowest one or two that stayed within 2.4 Å of it and left the other atoms on theirs. Any structure in which whole planes of the film had slid was set aside, even if lower, since these values are for the unfaulted film. The guest may be lower between the atoms, on top of the face, or where a neighbour has filled the site, none of which is sought here, and nor is any barrier.", "known_errors": ["Our check against measurements, mostly quoted ones, had only lone atoms in pure metals, with no halogen and only two on a lattice site. It added the interstitials' zero-point energies. For the deepest H's energy against the enthalpy of solution in the bulk, in 14 cases (H), rev-vdW-DF2 was off by a mean 0.11 eV (24% of their mean size), and by 21% in the changes between them, which met our mark. The first figure is 42% in RPBE, 52% in BEEF-vdW and 23% in r²SCAN+rVV10. For the face's state against the deepest, beside the enthalpy of segregation, in 15 cases (C, S, Si and H), rev-vdW-DF2 was off by a mean 0.29 eV (23% of their mean size), and by 56% in the changes between them, which missed our mark. The first figure is 25% in RPBE, 25% in BEEF-vdW and 30% in r²SCAN+rVV10. Those on a lattice site were off by 0.70 eV (50%) and 0.75 eV (79%), against measurements that we had marked beforehand as weak.", "In random samples, the differences between a case's states and tops moved by a mean 0.01 eV (1% of their mean size) and at most 0.10 eV, in 174 cases, with two more k-points each way in rev-vdW-DF2. Lone atoms' formation energies then moved by a mean 0.01 eV (1% of their mean size) and at most 0.14 eV, in 171 cases. The Bader charges' grid wasn't tested.", "Our DFT code, a second code with its own datasets, differed on the energies between states and tops by a mean 0.02 eV (1% of their mean size) and at most 0.14 eV, in 122 cases, and in r²SCAN+rVV10 by a mean 0.02 eV (1% of their mean size) and at most 0.15 eV, in 122 cases. It didn't repeat the formation energies.", "On lattice sites, a larger slab moved those differences in rev-vdW-DF2 by a mean 0.11 eV (13% of their mean size) and at most 0.53 eV, in 18 cases, and the formation energies by a mean 0.09 eV (5% of their mean size) and at most 0.59 eV, in 20 cases.", "Between the atoms, a larger slab moved those differences in rev-vdW-DF2 by a mean 0.08 eV (4% of their mean size) and at most 0.37 eV, in 9 cases, and the formation energies by a mean 0.05 eV (4% of their mean size) and at most 0.20 eV, in 9 cases.", "With three times the starts, on the same potential, 1 of 119 states and 1 of 15 tops were new or over 0.05 eV lower."], "sites": [{"site_under_the_outermost_atoms_Å": 0.0, "the_guest_lies": "in the site", "formation_energy_eV": {"rev-vdW-DF2": 0.29, "RPBE": 0.49, "BEEF-vdW": 0.33, "r²SCAN+rVV10": 0.34, "range": "0.20 eV, 55% of their mean size", "signs": "agree"}, "energy_over_that_at_4.5_Å_eV": {"rev-vdW-DF2": -1.23, "RPBE": -1.09, "BEEF-vdW": -1.31, "r²SCAN+rVV10": -1.41, "range": "0.32 eV, 25% of their mean size", "signs": "agree"}, "in_rev-vdW-DF2": {"move_off_the_site_Å": 0.51, "height_over_the_clean_face's_outermost_atoms_Å": 0.49, "nearest_neighbours_Å": {"Ir": [2.66, 2.69, 2.73, 2.74], "Si": [2.78]}, "bader_charge_e": 1.4, "largest_move_of_a_film_atom_Å": 0.25, "it_and_its_neighbours_Å": "Mg 0.00 0.00 0.49; Ir -2.35 0.45 -0.68; Ir 2.32 0.50 -0.77; Ir -0.19 2.30 -0.97; Ir 1.05 -2.02 -1.03; Si -1.28 -1.54 -1.44"}}, {"site_under_the_outermost_atoms_Å": 1.5, "the_guest_lies": "in the site", "formation_energy_eV": {"rev-vdW-DF2": 1.61, "RPBE": 1.69, "BEEF-vdW": 1.65, "r²SCAN+rVV10": 1.83, "range": "0.22 eV, 13% of their mean size", "signs": "agree"}, "energy_over_that_at_4.5_Å_eV": {"rev-vdW-DF2": 0.09, "RPBE": 0.1, "BEEF-vdW": 0.01, "r²SCAN+rVV10": 0.07, "range": "0.09 eV, of values near zero", "signs": "too near zero to tell"}, "in_rev-vdW-DF2": {"move_off_the_site_Å": 0.35, "height_over_the_clean_face's_outermost_atoms_Å": -1.7, "nearest_neighbours_Å": {"Ir": [2.56, 2.58, 2.61, 2.62, 2.63, 2.65], "Si": [2.67, 2.94]}, "bader_charge_e": 1.5, "largest_move_of_a_film_atom_Å": 0.37, "it_and_its_neighbours_Å": "Mg 0.00 0.00 -1.70; Ir -0.66 -0.96 -3.97; Ir 0.87 -2.16 -0.58; Ir 2.19 0.41 -0.35; Ir 0.70 1.63 -3.62; Ir -0.21 2.45 -0.78; Ir -2.32 0.54 -0.54; Si -1.34 -1.55 0.01; Si -2.75 -0.49 -2.63"}}, {"site_under_the_outermost_atoms_Å": 2.7, "the_guest_lies": "in the site", "formation_energy_eV": {"rev-vdW-DF2": 1.19, "RPBE": 1.21, "BEEF-vdW": 1.17, "r²SCAN+rVV10": 1.29, "range": "0.12 eV, 10% of their mean size", "signs": "agree"}, "energy_over_that_at_4.5_Å_eV": {"rev-vdW-DF2": -0.33, "RPBE": -0.38, "BEEF-vdW": -0.47, "r²SCAN+rVV10": -0.47, "range": "0.14 eV, 34% of their mean size", "signs": "agree"}, "in_rev-vdW-DF2": {"move_off_the_site_Å": 0.24, "height_over_the_clean_face's_outermost_atoms_Å": -2.47, "nearest_neighbours_Å": {"Ir": [2.53, 2.61, 2.64, 2.65, 2.68, 2.7], "Si": [2.84, 2.9]}, "bader_charge_e": 1.51, "largest_move_of_a_film_atom_Å": 0.39, "it_and_its_neighbours_Å": "Mg 0.00 0.00 -2.47; Ir 0.57 1.00 -0.21; Ir -0.91 2.15 -3.64; Ir -0.78 -1.58 -0.50; Ir 0.23 -2.44 -3.47; Ir -2.24 -0.46 -3.87; Ir 2.34 -0.52 -3.71; Si 1.33 1.55 -4.45; Si 2.69 0.53 -1.50"}}, {"site_under_the_outermost_atoms_Å": 4.5, "the_guest_lies": "in the site", "formation_energy_eV": {"rev-vdW-DF2": 1.52, "RPBE": 1.58, "BEEF-vdW": 1.64, "r²SCAN+rVV10": 1.76, "range": "0.24 eV, 15% of their mean size", "signs": "agree"}, "in_rev-vdW-DF2": {"move_off_the_site_Å": 0.46, "height_over_the_clean_face's_outermost_atoms_Å": -4.5, "nearest_neighbours_Å": {"Ir": [2.55, 2.57, 2.64, 2.64, 2.66, 2.67], "Si": [2.82, 2.91]}, "bader_charge_e": 1.5, "largest_move_of_a_film_atom_Å": 0.58, "it_and_its_neighbours_Å": "Mg 0.00 0.00 -4.50; Ir -0.62 -0.95 -6.78; Ir 0.94 -2.17 -3.47; Ir -0.23 2.43 -3.48; Ir -2.32 0.49 -3.33; Ir 0.72 1.63 -6.47; Ir 2.31 0.39 -3.22; Si -1.31 -1.60 -2.58; Si -2.70 -0.46 -5.49"}}], "doubts": ["Some of these results are doubtful; see the notes after them."], "notes_on_the_results": {"doubts": ["The state at 4.5 Å has a whole plane of the film shifted sideways by 0.4 Å, so its energy may depend on the slab's size."]}, "run_times": ["rev-vdW-DF2 single points on a crystal at several volumes in VASP, 3 runs (2 to 8 atoms): 395 to 931 s each on 16 vCPUs (AMD EPYC).", "RPBE single points on a crystal at several volumes in VASP, 3 runs (2 to 8 atoms): 23 to 225 s each on 16 vCPUs (AMD EPYC).", "BEEF-vdW single points on a crystal at several volumes in VASP, 3 runs (2 to 8 atoms): 395 to 875 s each on 16 vCPUs (AMD EPYC).", "r²SCAN+rVV10 single points on a crystal at several volumes in VASP, 3 runs (2 to 8 atoms): 168 to 589 s each on 16 vCPUs (AMD EPYC).", "a search with the learned potential PET-MAD, 5 runs (64 atoms): 52 to 78 s each on 16 vCPUs (AMD EPYC).", "rev-vdW-DF2 relaxation of a slab in VASP, with the learned potential PET-MAD choosing the steps, 6 runs (64 atoms): 1,200 to 1,704 s each on 16 vCPUs (AMD EPYC, Intel Xeon).", "rev-vdW-DF2 single point on a slab in VASP, with Bader's charges by critic2, 5 runs (64 atoms): 418 to 665 s each on 16 vCPUs (AMD EPYC, Intel Xeon).", "RPBE, BEEF-vdW and r²SCAN+rVV10 single points on a slab in VASP, 5 runs (64 atoms): 1,540 to 2,785 s each on 16 vCPUs (AMD EPYC, Intel Xeon).", "rev-vdW-DF2 test for spin in VASP, 5 runs (64 atoms): 1,111 to 1,876 s each on 16 vCPUs (AMD EPYC)."]}